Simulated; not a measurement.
{"formula": "Y3Zn2In4", "space_group": "C2/m", "property": "orbital make-up of the electronic states", "method": {"name": "r²SCAN, with Löwdin's projections of the states", "program": "our DFT code", "known_error": "In our tests on 61 crystals, our DFT code and VASP agreed within 0.05 eV on a centre and 1 point on a share nine times in ten, but another choice of orbitals often changes a share by 10 to 60% of itself, and typically moves a centre by 0.1 eV, or by 0.3 for an early metal's d and 0.7 for a metal's p."}, "notes": ["Our DFT code projects the states on free atoms' orbitals, made orthogonal by Löwdin's method, and our own script averages over energy, so counts and shares are approximate.", "A shell's centre is the mean energy of the middle 80% of its filled states, over all its element's atoms, and its marks are the means around their 10% and 90% points. Its count includes its share of the bonds, so a formally empty shell has one too.", "In our tests against measurement (in arXiv:1505.05245 and arXiv:2007.11150), r²SCAN put the d states of Zn and Cd 1.6 to 3.2 eV too high.", "Energies are from the Fermi level, and states are counted down to −17 eV. A shell may have gaps between its marks, so its centre is a mean and needn't be a level. Weight in a distant band can pull a mark far out, and the centre too.", "Densities of states are of both spins, and are converged to about 5%, except beside narrow peaks and in dips. Those at the Fermi level are averaged over about 0.1 eV, so beside a steep edge they take in its tail.", "The rest of the states lies in shells that aren't named, such as most elements' outer s, or in no orbital, as between the atoms. Most metals' empty p shells aren't projected on, so their neighbours' counts and shares take in part of that weight.", "The d shell of Y is wide enough to take in part of the neighbours' states, so its weight in the filled states and at the Fermi level can be too high.", "These states are calculated without spin–orbit coupling, which would split In 5p."], "structure": {"cell": {"a": 10.949, "b": 4.717, "c": 8.95, "beta": 114.21}, "sites": [["Y", "2a", 0, 0, 0], ["Y", "4i", 0.3352, 0, 0.3369], ["Zn", "4i", 0.3847, 0, 0.7136], ["In", "4i", 0.0589, 0, 0.3832], ["In", "4i", 0.2803, 0, 0.934]], "relaxed_in": "r²SCAN", "starting_structure": "a calculated one from the Alexandria database"}, "values": {"filled_shells": {"Y 4d": {"electrons_per_atom": 2.3, "centre_eV": -1.93, "lower_mark_eV": -6.0, "upper_mark_eV": -0.2}, "Zn 3d": {"electrons_per_atom": 9.9, "centre_eV": -7.54, "lower_mark_eV": -7.7, "upper_mark_eV": -7.3}, "In 5s": {"electrons_per_atom": 1.1, "centre_eV": -6.22, "lower_mark_eV": -8.3, "upper_mark_eV": -2.9}, "In 5p": {"electrons_per_atom": 2.5, "centre_eV": -2.6, "lower_mark_eV": -6.3, "upper_mark_eV": -0.7}}, "states_at_the_fermi_level_per_eV_per_atom": 0.48, "mean_states_per_eV_per_atom_in_ranges_from_the_fermi_level": {"−1.5 to 0 eV": 0.51, "−0.3 to 0 eV": 0.59, "0 to 0.3 eV": 0.43, "0 to 1.5 eV": 0.36}, "shares_at_the_fermi_level_percent": {"Y 4d": 65, "In 5p": 24, "In 5s": 1, "Zn 3d": 1, "the rest": 9}, "states_at_the_fermi_level_per_eV_per_atom_of_its_element": {"Y 4d": 0.93, "Zn 3d": 0.012, "In 5s": 0.01, "In 5p": 0.26}}, "ground_state": {"method": "r²SCAN", "program": "our DFT code", "energy_above_hull_meV_per_atom": 42, "magnetic_order": "none"}, "notes_on_the_results": {"notes": ["Within 1.5 eV of the Fermi level the density of states, per eV and atom and averaged over about 0.1 eV, is highest (0.69) at the lower end of that range. Within 1.5 eV of the Fermi level it is lowest (0.29) at +0.90 eV."]}, "run_times": {"this_property": ["Our DFT code, r²SCAN single point with density of states (9 atoms, 9×9×9 k-mesh, 16×16×16 k-mesh for the density of states): 64 s on 16 vCPUs (AMD EPYC)."]}}